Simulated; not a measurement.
{"conductor": "IrSi (MnP type)", "space_group": "Pnma (62)", "shape": "a free-standing (101) film with both faces ending in Ir that, as cut, lies 0.21 Å above the next layer, of Si", "atoms_in_the_bare_cut's_repeat": "Ir8Si8", "nominal_thickness_nm_at_r²SCAN's_lattice": 0.83, "series": ["The (101) films of IrSi (MnP type) with both faces ending in Ir that, as cut, lies 0.21 Å above the next layer, of Si"], "about": "The ballistic conductance counts the channels that are open along the current, with the atoms at rest. It's the most that this perfect periodic structure could pass, with ideal contacts, and isn't a resistivity: a real line conducts far less once it's longer than a mean free path, and roughness can scatter its surface's states most.", "method": "Plane-wave PAW DFT in VASP, in r²SCAN, PBEsol, RPBE and PBEsol+SOC, at 450 eV, with the datasets Si and Ir, about 15 Å of vacuum and no dipole correction. The structure is r²SCAN's, and in PBEsol and RPBE it's scaled evenly to that method's own bulk volume, without being relaxed again. PBEsol+SOC adds spin–orbit coupling to PBEsol's converged potential, without further self-consistency. The self-consistent run, which gives the work function, has a Gaussian smearing of 0.06 eV, and k-points that span 60 Å or more. In its fixed potential we took the bands and their slopes at 84 k-points in r²SCAN. Our own script then continued each level linearly across its cell of that mesh, found the chemical potential at 300 K, and averaged the number of open channels over the electrons' energies. The bulk's values are calculated likewise, along the same direction. The nominal thickness is that of a layer that holds the conductor's atoms at the bulk's mean volume for an atom. The excess energy is at 0 K, over as much of the bulk crystal as its atoms make. 1 fΩ m² is 10⁻¹⁵ Ω m², and one quantum is 77.5 µS.", "structure_found_by": "It's a flat cut through the crystal. It keeps r²SCAN's bulk lattice along its plane, in the shortest repeat. PBEsol relaxed all its atoms, both as cut and from a shaken start with no symmetry. The shaken one ended no lower, to within 6 meV, so r²SCAN then relaxed the other. Longer repeats and other packings weren't searched, so it needn't be the lowest form, and a real film might reconstruct or break up. r²SCAN's relaxation has 0.1 eV of smearing, and k-points that span 40 Å or more. With those it also tried a start with parallel moments and one with mixed signs. The cell is 0.003 eV lower with moments, so it was relaxed again with them, and the other methods start from those. Each method's final run also started from larger moments, whose state is taken, with no further relaxation, if it's over 3 meV lower. Another magnetic order may be lower still.", "tests": "Our sums gave free electrons' exact conductance within 1% in one, two and three dimensions, but they can miscount at a node or a small gap, usually upwards, unless the mesh there is very fine. Several metals' bulk conductances are within about 1% of those that a second code, our DFT code, gave by another method, and CoSi's and CuAl2's within 3%. A finer mesh moved most tested bulks' by at most about 1%. In seven films, of Cu, Ru, Mo, NiAl, MoP, CoSi and NbAs, a cutoff of 600 eV, 5 Å more vacuum, denser k-points or a finer mesh for the bands moved r²SCAN's conductance by at most 1.1%, its excess energy by 0.4% and its work function by 0.03 eV (0.7%). ", "lab_check": "The conductance hasn't been checked against measurements. The work functions missed our check, on 24 clean faces of ten elements, in films of 1.5 nm or more, against Derry, Kern and Worth's recommended values (as arXiv:1902.07811 quotes them). On average r²SCAN's were 0.28 eV (5.9%) off, PBEsol's 0.20 eV (4.2%) and RPBE's 0.41 eV (8.7%), mostly too low, where our mark was 5%. Their changes between faces were 38 to 43% off, against a mark of 35%, though about 89% had the right sign.", "doubts": ["Some of these results are doubtful; see the notes after them."], "results": {"r²SCAN": {"ballistic_conductance_along": {"[010]": {"in_quanta_of_2e2_over_h_per_nm_of_width": 6.5, "per_area_of_the_cross_section_per_fOhm_m2": 0.606, "the_bulk's_per_fOhm_m2": 0.681, "over_the_bulk's": 0.89, "quanta_with_the_chemical_potential_shifted_by_eV": {"-0.2": 6.33, "-0.1": 6.7, "+0.1": 7.39, "+0.2": 7.64}, "percent_in_the_up_spin": 57}, "[10-1]": {"in_quanta_of_2e2_over_h_per_nm_of_width": 3.74, "per_area_of_the_cross_section_per_fOhm_m2": 0.349, "the_bulk's_per_fOhm_m2": 0.259, "over_the_bulk's": 1.35, "quanta_with_the_chemical_potential_shifted_by_eV": {"-0.2": 3.68, "-0.1": 3.6, "+0.1": 4.01, "+0.2": 3.85}, "percent_in_the_up_spin": 52}}, "density_of_states_at_the_chemical_potential_per_eV_and_atom_of_the_conductor": 0.427, "the_bulk's_density_of_states": 0.323, "work_function_eV": 4.59, "excess_energy_eV_per_atom": 0.511, "excess_energy_per_nominal_surface_J_m2": 2.4, "moments_in_the_atoms'_spheres_muB": {"least": -0.03, "most": 0.15, "sum": 0.18}}, "PBEsol": {"lengths_scaled_by": 0.9965, "ballistic_conductance_along": {"[010]": {"in_quanta_of_2e2_over_h_per_nm_of_width": 7.73, "per_area_of_the_cross_section_per_fOhm_m2": 0.723, "the_bulk's_per_fOhm_m2": 0.693, "over_the_bulk's": 1.04, "quanta_with_the_chemical_potential_shifted_by_eV": {"-0.2": 6.26, "-0.1": 7.35, "+0.1": 8.1, "+0.2": 8.34}}, "[10-1]": {"in_quanta_of_2e2_over_h_per_nm_of_width": 3.76, "per_area_of_the_cross_section_per_fOhm_m2": 0.352, "the_bulk's_per_fOhm_m2": 0.271, "over_the_bulk's": 1.3, "quanta_with_the_chemical_potential_shifted_by_eV": {"-0.2": 3.54, "-0.1": 3.92, "+0.1": 4.04, "+0.2": 4.22}}}, "density_of_states_at_the_chemical_potential_per_eV_and_atom_of_the_conductor": 0.543, "the_bulk's_density_of_states": 0.352, "work_function_eV": 4.72, "excess_energy_eV_per_atom": 0.536, "excess_energy_per_nominal_surface_J_m2": 2.54, "moments_in_the_atoms'_spheres_muB": "none"}, "RPBE": {"lengths_scaled_by": 1.0094, "ballistic_conductance_along": {"[010]": {"in_quanta_of_2e2_over_h_per_nm_of_width": 7.53, "per_area_of_the_cross_section_per_fOhm_m2": 0.695, "the_bulk's_per_fOhm_m2": 0.676, "over_the_bulk's": 1.03, "quanta_with_the_chemical_potential_shifted_by_eV": {"-0.2": 6.11, "-0.1": 7.21, "+0.1": 7.79, "+0.2": 7.77}}, "[10-1]": {"in_quanta_of_2e2_over_h_per_nm_of_width": 3.79, "per_area_of_the_cross_section_per_fOhm_m2": 0.35, "the_bulk's_per_fOhm_m2": 0.267, "over_the_bulk's": 1.31, "quanta_with_the_chemical_potential_shifted_by_eV": {"-0.2": 3.62, "-0.1": 3.9, "+0.1": 3.99, "+0.2": 4.01}}}, "density_of_states_at_the_chemical_potential_per_eV_and_atom_of_the_conductor": 0.529, "the_bulk's_density_of_states": 0.371, "work_function_eV": 4.47, "excess_energy_eV_per_atom": 0.43, "excess_energy_per_nominal_surface_J_m2": 1.98, "moments_in_the_atoms'_spheres_muB": "none"}, "PBEsol+SOC": {"lengths_scaled_by": 0.9965, "ballistic_conductance_along": {"[010]": {"in_quanta_of_2e2_over_h_per_nm_of_width": 7.59, "per_area_of_the_cross_section_per_fOhm_m2": 0.709, "the_bulk's_per_fOhm_m2": 0.68, "over_the_bulk's": 1.04, "quanta_with_the_chemical_potential_shifted_by_eV": {"-0.2": 3.98, "-0.1": 5.5, "+0.1": 7.93, "+0.2": 7.51}}, "[10-1]": {"in_quanta_of_2e2_over_h_per_nm_of_width": 3.83, "per_area_of_the_cross_section_per_fOhm_m2": 0.358, "the_bulk's_per_fOhm_m2": 0.262, "over_the_bulk's": 1.36, "quanta_with_the_chemical_potential_shifted_by_eV": {"-0.2": 2.97, "-0.1": 3.52, "+0.1": 3.98, "+0.2": 4.22}}}, "density_of_states_at_the_chemical_potential_per_eV_and_atom_of_the_conductor": 0.679, "the_bulk's_density_of_states": 0.356}}, "agreement_on_the_conductance_per_area": {"[010]": {"range_across_methods_as_percent_of_their_mean": 17, "it_is": "above the bulk's in some methods, and below it in others"}, "[10-1]": {"range_across_methods_as_percent_of_their_mean": 3, "it_is": "above the bulk's in every method"}}, "inside_the_film": {"about": "In r²SCAN. The shares of the conductance along [010] weigh each state by its projections on the atoms' spheres, which favour d orbitals.", "layers": 12, "spacings_of_the_top_layers_in_the_bulk_and_here_A": [[0.207, 0.032], [0.525, 0.487], [0.987, 1.054]], "percent_of_the_conductance_by_layer_from_the_top": [["Ir2", 17.8], ["Si", 2.1], ["Si", 1.8], ["Si", 1.0], ["Si", 1.4], ["Ir2", 26.0], ["Ir2", 25.9], ["Si", 1.4], ["Si", 1.0], ["Si", 1.8], ["Si", 2.1], ["Ir2", 17.8]]}, "structure_in_r²SCAN": {"repeat_A": [[3.2566, 0.0, 0.0], [0.0, 8.3786, 0.0]], "currents'_directions": {"[010]": [1.0, 0.0, 0.0], "[10-1]": [0.0, -1.0, 0.0]}, "atoms_A": [["Ir", 2.442, 0.539, 7.6], ["Ir", 0.814, 4.745, 7.625], ["Si", 2.442, 6.499, 7.644], ["Si", 2.442, 2.894, 8.132], ["Si", 0.814, 0.9, 9.185], ["Si", 0.814, 5.676, 9.772], ["Ir", 2.442, 7.421, 9.961], ["Ir", 0.814, 3.207, 9.956], ["Ir", 2.442, 5.171, 11.644], ["Ir", 0.814, 0.958, 11.639], ["Si", 2.442, 2.703, 11.828], ["Si", 2.442, 7.479, 12.415], ["Si", 0.814, 5.485, 13.469], ["Si", 0.814, 1.88, 13.956], ["Ir", 2.442, 3.633, 13.975], ["Ir", 0.814, -0.539, 14.0]], "their_moments_muB": [0.0, 0.16, 0.0, 0.0, 0.0, 0.0, 0.0, -0.01, -0.02, 0.0, 0.0, 0.0, 0.0, 0.0, 0.16, 0.0]}, "notes_on_the_results": {"doubts": ["It has moments in r²SCAN, unlike the bulk in these runs. r²SCAN tends to overestimate a metal's moments, so they may be too large or spurious.", "The methods differ by over half on the largest moment, which is part of their spread."]}, "run_times": ["r²SCAN relaxation of a bulk crystal, in VASP, 2 runs (8 atoms): 68 to 396 s each on 16 vCPUs (AMD EPYC).", "r²SCAN bands of a bulk crystal, in VASP (8 atoms): 623 s on 32 vCPUs (AMD EPYC).", "PBEsol relaxation of a bulk crystal, in VASP, 2 runs (8 atoms): 51 to 245 s each on 16 vCPUs (AMD EPYC).", "PBEsol bands of a bulk crystal, in VASP (8 atoms): 391 s on 32 vCPUs (AMD EPYC).", "RPBE relaxation of a bulk crystal, in VASP, 2 runs (8 atoms): 37 to 242 s each on 16 vCPUs (AMD EPYC).", "RPBE bands of a bulk crystal, in VASP (8 atoms): 320 s on 32 vCPUs (AMD EPYC).", "PBEsol bands with spin–orbit coupling of a bulk crystal, in VASP (8 atoms): 1,345 s on 32 vCPUs (Intel Xeon).", "PBEsol relaxation of a film, in VASP, 2 runs (16 atoms): 319 to 425 s each on 16 vCPUs (AMD EPYC).", "r²SCAN relaxation of a film, in VASP, 2 runs (16 atoms): 875 to 1,582 s each on 16 vCPUs (AMD EPYC).", "r²SCAN single point of a film, in VASP, 3 runs (16 atoms): 764 to 1,266 s each on 16 vCPUs (AMD EPYC).", "r²SCAN bands of a film, in VASP (16 atoms): 3,884 s on 16 vCPUs (AMD EPYC).", "r²SCAN single point of a bulk crystal, in VASP (8 atoms): 359 s on 16 vCPUs (AMD EPYC).", "PBEsol bands of a film, in VASP (16 atoms): 1,336 s on 16 vCPUs (AMD EPYC).", "PBEsol single point of a film, in VASP (16 atoms): 484 s on 16 vCPUs (AMD EPYC).", "PBEsol single point of a bulk crystal, in VASP (8 atoms): 222 s on 16 vCPUs (AMD EPYC).", "RPBE bands of a film, in VASP (16 atoms): 2,011 s on 16 vCPUs (AMD EPYC).", "RPBE single point of a film, in VASP (16 atoms): 458 s on 16 vCPUs (AMD EPYC).", "RPBE single point of a bulk crystal, in VASP (8 atoms): 170 s on 16 vCPUs (AMD EPYC).", "PBEsol bands with spin–orbit coupling of a film, in VASP (16 atoms): 3,485 s on 16 vCPUs (Intel Xeon)."]}